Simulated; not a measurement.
{"formula": "PbTiO3", "space_group": "Pm-3m", "property": "phonon-limited carrier mobility", "of": {"carriers": "electrons"}, "method": {"name": "An attempt at the iterated Boltzmann equation with all phonons and electron–phonon matrix elements in PBEsol at the structure given, dipoles and quadrupoles included, on bands that our own script fitted to HSE06's, with spin–orbit coupling in the bands but not in the permittivities", "program": "ABINIT 10.8.3, and our DFT code for HSE06's bands", "known_error": "In our tests it found imaginary phonons in several crystals that exist at 300 K, among them halides of silver and thallium, and cubic perovskites."}, "notes": ["In an oxide whose conduction band is made of d states, as this one's may be, the electrons drag a distortion of the lattice along. This calculation leaves that out, and gave two such oxides five and eight times their measured mobilities.", "Spin–orbit coupling, which the permittivities lack, can bring the bands' edges up to about 1 eV closer with so heavy an element, so the electronic permittivity may be too low.", "The remaining notes are on the crystal's structure and ground state.", "A real form can lie above another if it is made at high pressure or temperature. DFT can also misrank two forms, as r²SCAN puts rutile above anatase, and hcp Co above bcc.", "The gap in r²SCAN is typically 20 to 30% too narrow, by our tests."], "caution": "The crystal's structure or ground state is in some doubt; see the notes after the results.", "values": {"drift_mobility_300K_cm2_per_V_s": null}, "structure": {"cell": {"a": 3.935}, "sites": [["Pb", "1a", 0, 0, 0], ["Ti", "1b", 0.5, 0.5, 0.5], ["O", "3c", 0, 0.5, 0.5]], "relaxed_in": "r²SCAN", "starting_structure": "a measured one from the Crystallography Open Database"}, "ground_state": {"method": "r²SCAN", "program": "our DFT code", "energy_above_hull_meV_per_atom": 30, "magnetic_order": "none"}, "notes_on_the_results": {"notes": ["No value is given, since the crystal has imaginary phonons in PBEsol at this structure, which wasn't relaxed in PBEsol. The crystal may distort, or be held by its atoms' own motion, or PBEsol may be wrong at this structure.", "The run's numbers follow all the same, and may be far off. Its mobility at 300 K came out at 26 cm²/(V s). The imaginary phonons, which reach about 16i meV, are left out of the scattering. Real phonons near zero energy scatter too strongly, since nothing here stiffens them as the atoms' own motion would at 300 K.", "The electrons lie in one valley at Γ. The band nearest the gap holds 93% of the electrons, and the next bands hold the rest.", "Averaged over the electrons at 300 K, their conductivity mass is 0.74 mₑ and their density-of-states mass 3.78 mₑ. The mobility and that conductivity mass imply that they lose their momentum every 11 fs.", "With PBEsol's gap widened by 1.09 eV, as much as HSE06 widens it, and without spin–orbit coupling, the electronic permittivity is 7.2. The highest phonon has 97 meV.", "With a third as many wavevectors for the carriers, the mobility is 60% lower, so the value isn't converged.", "The remaining notes are on the crystal's structure and ground state.", "The crystal lies 30 meV per atom above another structure of this formula, a measured one (COD 2107521) in space group P4mm."]}, "run_times": {"this_property": ["ABINIT, PBEsol search for band valleys with its ground state (5 atoms, bands with spin–orbit coupling): 4.9 min on 32 vCPUs (AMD EPYC).", "ABINIT, PBEsol DFPT electron–phonon coupling with its ground state and iterative Boltzmann mobilities, completed despite an imaginary phonon (5 atoms, 4×4×4 q-mesh, k-meshes up to 28×28×28 near the band edge, bands with spin–orbit coupling): 25 min on 60 vCPUs (Intel Xeon)."]}}